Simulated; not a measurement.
{"formula": "TiSnSe3", "space_group": "Pnma", "property": "Mössbauer parameters", "of": {"nucleus": "119Sn"}, "method": {"name": "r²SCAN+rVV10", "program": "dft", "known_error": "In our tests its isomer shifts missed 27 measured ones by 0.12 mm/s on average, and its splittings were typically a quarter off, and too large for tin(II)."}, "notes": ["The parameters are for atoms at rest. Velocities are for the γ ray of 23.87 keV. The splitting has the sign of eQVzz, for the excited level's tabulated quadrupole moment Q of −132 mb (Stone, IAEA, INDC(NDS)-0833, 2021).", "The isomer shift is against CaSnO₃ or SnO₂, from the density at the nucleus by a straight line that is fitted to the measured shifts of 27 sites. How well it ranks similar crystals hasn't been tested.", "Spin–orbit coupling is left out, which can move the gradients at and beside Sn. In our tests it moved some heavy elements' by next to nothing, and Bi's in Bi₂Se₃ by over half."], "caution": "The crystal's structure or ground state is in some doubt; see the notes after the results.", "values": {"sites": {"Sn": {"isomer_shift_mm_per_s": 3.27, "quadrupole_splitting_mm_per_s": 0.87, "Vzz_1e21_V_per_m2": -10.0, "asymmetry": 0.5, "Vzz_axis": "at 45° to its shortest bond (to Se)"}}}, "structure": {"cell": {"a": 9.383, "b": 3.713, "c": 14.115}, "sites": [["Ti", "4c", 0.155, 0.25, 0.048], ["Sn", "4c", 0.0503, 0.25, 0.6663], ["Se", "4c", 0.0157, 0.25, 0.8932], ["Se", "4c", 0.1783, 0.25, 0.4879], ["Se", "4c", 0.2555, 0.25, 0.2164]], "relaxed_in": "r²SCAN+rVV10", "starting_structure": "a calculated one from the Alexandria database"}, "ground_state": {"method": "r²SCAN+rVV10", "program": "dft", "energy_above_hull_meV_per_atom": 15, "magnetic_order": "none"}, "notes_on_the_results": {"notes": ["By Löwdin's projections, Sn's valence shell holds 1.79 s and 1.82 p electrons, of which the p orbital along the axis of Vzz holds 0.69 electrons, and the two across it 0.56 each on average. These counts move charge from anions to cations, so they compare only between sites with like neighbours, and to about 0.03 electron. In our tests an imbalance of under 0.2 electron followed the gradient poorly. In a few test crystals an s electron was worth about +3.6 mm/s of shift, and a p electron −0.4.", "The remaining notes are on the crystal's structure and ground state.", "The ground state's band edges weren't searched for again with spin–orbit coupling, so its gap with that may be too wide.", "In r²SCAN+rVV10, a gap as narrow as this crystal's is often half the real one, or less."]}, "run_times": {"this_property": ["r²SCAN+rVV10 single point with electric field gradients (20 atoms, 84 k-points): 17 s on 16 vCPUs (AMD EPYC).", "r²SCAN+rVV10 single point (20 atoms, 84 k-points): 33 s on 16 vCPUs (AMD EPYC).", "Together these used 13 vCPU-minutes."]}}